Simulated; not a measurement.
{"formula": "Ca5Ir3O12", "space_group": "P-62m", "property": "magnetic ordering temperature, exchange couplings and magnons", "method": {"name": "r²SCAN linear response, with a classical Monte Carlo", "program": "The DFT code and UppASD 6.0.2"}, "notes": ["These values belong to the calculated collinear order, which may well not be the real one, and another order would have others.", "The spins are turned slightly, with all the electrons free to relax, and the energy is mapped on E = −Σ J e·e over pairs of unit vectors, so a positive J favours parallel spins.", "The model leaves out anisotropy, which can hold a collinear order against a small gain.", "The Curie–Weiss temperature is much rougher than an ordering temperature, and can have the wrong sign where couplings compete.", "A coupling's neighbours are the number of such pairs that an atom of its first site has, on average.", "An element's sites are numbered as they come in the structure.", "The values leave out spin–orbit coupling.", "The remaining notes are on the crystal's structure and ground state.", "Without a U, r²SCAN can turn an insulating oxide or halide with moments into a metal.", "The magnetic orders were compared without spin–orbit coupling, which is strong on Ir, and can change which is lowest.", "r²SCAN can give a metal moments that are too large, or that the real one lacks, and can choose the wrong order."], "caution": "Some of these results are doubtful; see the notes after them.", "values": {"curie_temperature_K": null, "mean_field_temperature_K": null, "curie_weiss_temperature_K": -108, "model_keeps_the_order": false, "magnon_bandwidth_meV": null, "mean_spins_with_what_they_induce_μB": {"Ir": 1.64}, "chief_couplings": [{"pair": "Ir–Ir", "distance_Å": 3.2, "neighbours": 2, "spins": "parallel", "J_meV": -4.96}, {"pair": "Ir–Ir", "distance_Å": 5.4, "neighbours": 2, "spins": "67% opposed", "J_meV": -0.6}, {"pair": "Ir–Ir", "distance_Å": 5.44, "neighbours": 4, "spins": "67% opposed", "J_meV": -0.7}, {"pair": "Ir–Ir", "distance_Å": 6.28, "neighbours": 1.33, "spins": "parallel", "J_meV": -0.71}, {"pair": "Ir–Ir", "distance_Å": 6.28, "neighbours": 2.67, "spins": "opposed", "J_meV": -0.45}, {"pair": "Ir–Ir", "distance_Å": 6.31, "neighbours": 2.67, "spins": "parallel", "J_meV": -0.9}, {"pair": "Ir–Ir", "distance_Å": 6.31, "neighbours": 5.33, "spins": "opposed", "J_meV": -0.57}, {"pair": "Ir–Ir", "distance_Å": 6.41, "neighbours": 2, "spins": "parallel", "J_meV": -3.06}]}, "structure": {"cell": {"a": 9.393, "c": 3.205}, "sites": [["Ca", "2c", "1/3", "2/3", 0], ["Ca", "3f", 0.285, 0, 0], ["Ir", "3g", 0.6683, 0, 0.5], ["O", "3f", 0.538, 0, 0], ["O", "3f", 0.8017, 0, 0], ["O", "6k", 0.2058, 0.4452, 0.5]], "relaxed_in": "r²SCAN", "starting_structure": "a calculated one from the Open Quantum Materials Database"}, "ground_state": {"method": "r²SCAN", "program": "dft", "energy_above_hull_meV_per_atom": 0, "magnetic_order": "ferrimagnetic", "kind_of_order_is_decided_in_this_method": false}, "notes_on_the_results": {"notes": ["An oxide or a halide without a gap is often a false metal, whose couplings can be far from the real crystal's.", "In this calculation it is a metal. The moments on O1 (0.13 μB) and O3 (0.19 μB) count as induced, and not as spins. Induced moments are by Hirshfeld's partitioning.", "All of one atom's couplings add up to: Ir −11.7 meV. In such a sum each counts as positive where it favours this order. The model fades them out between 12 and 24 Å, and each sum is of the faded ones, though the chief couplings are given whole. In the model, parallel spins lie 8.2 meV per spin above this order, with the structure held.", "Cooled in UppASD, the model ends in a spiral or canted state, 10 meV per spin below this order. In that state the Ir–Ir pairs at 3.20 Å that are parallel in this order have a mean cosine of −0.50, and the Ir–Ir pairs at 6.41 Å that are parallel in this order have a mean cosine of −0.50.", "In a classical Monte Carlo (UppASD) the cooled state orders at 9.6 K, against 34 K in mean field. Since that state isn't the collinear order that was calculated, neither of its temperatures is given as a value. Couplings from small turns may not hold so far from the calculated order, so they suggest only that turning some spins would lower it. In a ferrimagnet the Curie–Weiss temperature describes only the susceptibility far above the transition, and says little about the transition itself.", "The response is on a k-mesh of 405 points, with a smearing of 0.1 eV.", "A metal's distant couplings converge slowly. In our test on 142 metals of up to 16 atoms, by the force theorem, a k-mesh 1.5 times as fine, with the couplings faded out by 36 Å, changed the mean-field temperature by a median 1%. It changed those stiffnesses and magnon speeds that we would give as values by a median 3%, and one in ten by over 14%, and it reversed the order's stability against small turns in 9 of the metals.", "The remaining notes are on the crystal's structure and ground state.", "The gap with spin–orbit coupling isn't given, since it didn't pass our checks.", "The magnetic order is undecided, since the lowest states are too close to rank with confidence."]}, "run_times": {"this_property": ["r²SCAN single point (20 atoms, 81 k-points, spin-polarised, light settings): 81 s on 4 vCPUs (Intel Xeon).", "r²SCAN single point with exchange couplings (20 atoms, 405 k-points, spin-polarised): 23 min on 16 vCPUs (Intel Xeon).", "UppASD, classical Heisenberg Monte Carlo temperature scan with the model's ground state (3 spins and 1,071 couplings per cell, supercells of some thousands of spins): 3.5 min on 2 vCPUs (AMD EPYC).", "Together these used 6.3 vCPU-hours."]}}